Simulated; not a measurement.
{"formula": "ScFeNiP2", "space_group": "I-4m2", "property": "optical response and colour of a metal", "method": {"name": "r²SCAN", "program": "dft", "known_error": "In our tests on 21 metals, its reflectance near 633 nm missed the measured one by 4 percentage points in the median, but by 19 to 28 in copper, TiN and AuAl₂, and in an earlier test by 38 in VN."}, "notes": ["The spectrum is that of independent particles, without local fields or spin–orbit coupling. The free electrons' damping isn't calculated, but taken as 0.1 eV. The transitions between bands are smeared by 0.1 eV, and their lifetimes, which would smooth peaks and dips, are left out.", "A reflectance is a flat surface's at normal incidence, and the colour is that of its mirror reflection in daylight. They and ε are means over polarisations. The film is free-standing and has that mean ε, and the sunlight is AM1.5G. The sphere is far smaller than the wavelength, and a value for a range is a mean over photon energy.", "These are the figures of the magnetic order that is given, and can change much with that order. The plasma energy and colour can be far off if the moments are false.", "The lowest plasmon is taken as the first energy at which ε₁ rises through zero with an ε₂ under 2, or under 5 if that zero is sharp. The strongest peak of energy loss can lie far higher. Over 8 eV ε₁ often grazes zero, so the plasmon can be many eV wide, and another zero could have counted. Its energy hasn't been tested against measurement.", "The remaining notes are on the crystal's structure and ground state.", "r²SCAN puts the magnetic metals Cr, Fe and Co too low in energy beside many of their compounds, so one that has been made can seem unstable, most of all where that element is among its competing phases.", "r²SCAN can give a metal moments that are too large, or that the real one lacks, and can choose the wrong order."], "caution": "The crystal's structure or ground state is in some doubt; see the notes after the results.", "structure": {"cell": {"a": 3.753, "c": 9.211}, "sites": [["Sc", "2a", 0, 0, 0], ["Fe", "2c", 0, 0.5, 0.25], ["Ni", "2d", 0, 0.5, 0.75], ["P", "4e", 0, 0, 0.378]], "relaxed_in": "r²SCAN", "starting_structure": "a calculated one from the Open Quantum Materials Database"}, "values": {"unscreened_plasma_energy_of_free_electrons_eV": 4.09, "least_unscreened_plasma_energy_over_polarisations_eV": 3.71, "polarisation_of_plasmon_and_onset": "along c", "lowest_plasmon_eV": 19.71, "interband_onset_eV": null, "reflectance_percent": {"450 nm": 45, "550 nm": 44, "633 nm": 48, "650 nm": 49}, "permittivity_at_633_nm": {"ε1": 2.4, "ε2": 16}, "interband_ε2": {"0.5 eV": 29, "0.75 eV": 26, "1 eV": 25, "1.25 eV": 26, "1.5 eV": 22, "2 eV": 16, "3 eV": 13, "5 eV": 9.1}, "colour_CIELAB": {"L*": 73, "a*": 1, "b*": 0, "C*": 1}, "sunlight_absorbed_by_an_opaque_piece_percent": 48, "daylight_through_a_10_nm_film_percent": 29, "width_of_hyperbolic_range_eV": 0.0, "absorption_of_a_small_sphere_in_water_um2_per_um3": {"400 to 700 nm": 15, "700 to 1350 nm": 5.8}, "mean_interband_ε2_from_800_to_2500_nm": 26}, "ground_state": {"method": "r²SCAN", "program": "dft", "energy_above_hull_meV_per_atom": 40, "magnetic_order": "ferromagnetic", "kind_of_order_is_decided_in_this_method": false}, "notes_on_the_results": {"notes": ["The free electrons' plasma energy is 4.09 eV (3.7 across c and 4.8 along c). The plasmon is given for light polarised along c, where the crystal conducts best. That polarisation's ε₁ first rises through zero at 0.97 eV, but with an ε₂ of 27 that is too damped to count as a plasmon. The lowest zero that is sharp, or has little loss, is the plasmon at 19.71 eV.", "Up to 8 eV, the mean ε₂ of the transitions between bands has local peaks of 31 at 0.6 eV and 10 at 6.5 eV. For light polarised along c, the ε₂ of the transitions between bands is already over 1 at 0.3 eV, the lowest energy that is looked at, so no onset is given. A clear window, in which it stays under 1 just above the plasmon, is looked for only where the plasmon lies under 5 eV.", "The absorption of a small sphere of it in water has no strong, clear peak between 0.5 and 5 eV, but rises to 45 μm² per μm³ by 5 eV. The sphere's plasmon needs ε₁ near −3.5 and a small ε₂.", "From 4.95 eV to 6.50 eV, ε₁ is negative for one polarisation and positive for another, and that is the widest of several such stretches. But to count as hyperbolic it has to be larger in size than ε₂ in both, and no such range is 0.05 eV wide. Within that stretch it comes nearest at 5.64 eV, where ε is 1.9 + 7.1i across c and −1.8 + 9.0i along c.", "The remaining notes are on the crystal's structure and ground state.", "The magnetic order is undecided, since the lowest states are too close to rank with confidence."]}, "run_times": {"this_property": ["r²SCAN single point with independent-particle optics (5 atoms, 1,568 k-points, 784-point k-mesh for the optics, 66 bands, k·p interpolation between the k-points, spin-polarised): 87 s on 4 vCPUs (AMD EPYC)."]}}